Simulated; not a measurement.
{"formula": "MgSn3Te4", "space_group": "P4/mmm", "property": "lattice thermal conductivity", "of": {"temperature_K": 600}, "method": {"name": "the phonons' Boltzmann equation with three-phonon, four-phonon and isotope scattering but none by electrons, and wave-like tunnelling between branches, on forces from r²SCAN+rVV10", "program": "The DFT code, phono3py 4.13 and FourPhonon 1.3, with our own scripts for the force constants", "known_error": "In our tests near 300 K, some in PBEsol, crystals that were too anharmonic for this method or had imaginary modes came out at 0.3 to 4 times the measured value."}, "notes": ["The crystal is taken as perfectly ordered, and any mixing of its elements on one kind of site, as in a solid solution, would usually lower the conductivity, and greatly if their masses differ widely.", "An element's sites are numbered in the order in which the structure lists them.", "The supercells' electrons are smeared by 0.2 eV, which weakens any anomaly that comes from the Fermi surface.", "Wavevectors q are in the reciprocal axes of the conventional cell.", "The values leave out spin–orbit coupling."], "caution": "Some of these results are doubtful; see the notes after them.", "structure": {"cell": {"a": 4.432, "c": 12.427}, "sites": [["Mg", "1a", 0, 0, 0], ["Sn", "1b", 0, 0, 0.5], ["Sn", "2h", 0.5, 0.5, 0.2464], ["Te", "1c", 0.5, 0.5, 0], ["Te", "1d", 0.5, 0.5, 0.5], ["Te", "2g", 0, 0, 0.2389]], "relaxed_in": "r²SCAN+rVV10", "starting_structure": "a calculated one from the Alexandria database"}, "values": {"conductivity_W_per_m_K": null}, "ground_state": {"method": "r²SCAN+rVV10", "program": "dft", "energy_above_hull_meV_per_atom": 32, "magnetic_order": "none"}, "notes_on_the_results": {"notes": ["The conductivity isn't settled, since in displacements as large as thermal motion's at 600 K the cubic forces are 37.3% of the harmonic ones, and we trust force constants of the lattice at rest only up to 30%. The fitted force constants give no imaginary phonon.", "Its phonons' widths are on average 46.0% of their frequencies, counting none as over 100%, where we trust this perturbation theory only up to 8%. Without four-phonon scattering, whose calculated rates are unsure once they are so high, the mean width would be 18.1%. The solution itself came to 0.52 W/(m K), as a mean over directions. That and the figures below may be far off, and count as no values. In our tests, crystals that were too anharmonic mostly came out at 0.4 to 0.9 times their measured conductivities, but CuI at 4 times. The force constants were fitted to the forces in 90 randomly displaced supercells, without the long-range forces of Born charges, which need a gap.", "By direction, the solution came to 0.57 W/(m K) in the plane of a and b, and 0.41 along c.", "In r²SCAN+rVV10 the crystal has no gap, or one of under 0.1 eV. Heat that electrons carry, which is most of a good metal's, is left out, and so is their scattering of phonons. In our test, InAs, InSb and black phosphorus, whose calculated gaps are under 0.1 eV, came within 13% of their measured conductivities. Cu, TiC and θ-TaN came within 15% of the lattice's part in published calculations that have that scattering, but W was 4 times as high. Al was about 2 to 3.5 times as high as published even without it. TiN, HfN, TaC and NbC, which were checked for their high values, were 4 to 9 times as high as published lattice parts.", "The heat capacity is 1.35 MJ/(m³ K). In displacements as large as classical thermal motion's, the cubic forces are 37% of the harmonic ones. The strongest bonds set that figure, which says little of a loosely held atom. Over all the modes, most of which carry little heat, the phonons' widths are on average 46.0% of their frequencies, and would be 18.1% without four-phonon scattering. Four-phonon collisions make 42% of the scattering of those that carry the heat.", "Half of the heat is carried by phonons below 42 cm⁻¹, and nine tenths below 103, in a spectrum that reaches 204. Half is carried by free paths of over 1.7 nm, in modes that hold 3.5% of the heat capacity. Half is carried by phonons that are faster than 1.7 km/s, and half by those that live longer than 0.93 ps. These medians follow whichever modes still carry the heat, so more scattering can raise them.", "By frequency, in steps of 20 cm⁻¹ from zero, the shares of the heat are 19, 28, 18, 11, 12 and 9%, with 3% above 120. By branch, counted from the lowest at each wavevector, the first 6 carry 28, 16, 9, 5, 5 and 3%, and the other 18 together 35%.", "These are the 8 modes with the largest shares of the heat on this mesh of 1,445 wavevectors, each with its number of equivalent wavevectors, its frequency, speed and lifetime, and their joint share: branch 1 at q = (1/17, 0, 0), ×4, 6 cm⁻¹, 1.5 km/s, 75 ps, 4.0%; branch 2 at q = (1/17, 1/17, 0), ×4, 9 cm⁻¹, 1.5 km/s, 34 ps, 1.7%; branch 3 at q = (1/17, 0, 1/5), ×8, 25 cm⁻¹, 4.0 km/s, 2.1 ps, 1.6%; branch 1 at q = (2/17, 1/17, 1/5), ×16, 18 cm⁻¹, 2.8 km/s, 2.8 ps, 1.6%; branch 1 at q = (2/17, 1/17, 0), ×8, 14 cm⁻¹, 1.5 km/s, 19 ps, 1.5%; branch 1 at q = (1/17, 1/17, 1/5), ×8, 11 cm⁻¹, 1.3 km/s, 18 ps, 1.4%; branch 1 at q = (2/17, 1/17, 2/5), ×16, 22 cm⁻¹, 2.4 km/s, 3.2 ps, 1.3%; branch 2 at q = (1/17, 0, 1/5), ×8, 16 cm⁻¹, 2.6 km/s, 3.7 ps, 1.2%. The modes nearest Γ also stand for the longer waves that the mesh misses, so their shares, and those of the lowest frequencies, depend on the mesh. The four-phonon rates are sampled at random, so the lifetime and share of a mode that is scattered mostly that way can be far off.", "It would be 93% higher without four-phonon scattering, the same with one isotope of each element, and 1% lower by relaxation times, which treat every collision as resisting the flow. The rise without four-phonon scattering is more than those collisions' share suggests, partly since it rests on modes with little other scattering, which are sampled coarsely. Tunnelling between modes gives 39% of it, or 0.20 W/(m K), which is left out of the shares of the heat above. Our own correction for the longest sound waves, which phono3py's mesh samples poorly, gives 4% of the conductivity. In grains of 100 nm, whose walls scatter every phonon, it is 0.49 W/(m K), or 94% as much. That includes 0.20 W/(m K) of tunnelling, which was calculated again with the walls' scattering added to the modes' widths. Of the heat in those grains, tunnelling aside, half is carried below 45 cm⁻¹ and nine tenths below 104, and the lowest three branches carry 49%. With tunnelling, the conductivity within such a grain is 0.54 W/(m K) along a, 0.54 along b and 0.39 along c. Tunnelling isn't calculated again for the mean values without four-phonon scattering and with one isotope of each element, but is held at 0.20 W/(m K).", "By the fitted force constants, the lowest optical mode at Γ is 32 cm⁻¹, moving the atoms mostly perpendicular to c, with 65% of its kinetic energy on Sn (65% on Sn2) and 35% on Te (35% on Te3); and the lowest mode of the waves that double the cell, at Z, is 19 cm⁻¹, moving the atoms mostly perpendicular to c, with 52% of its kinetic energy on Te (32% on Te3 and 20% on Te1), 38% on Sn (38% on Sn2) and 10% on Mg. Under 40 cm⁻¹ the fit can be off by tens of cm⁻¹, and can hide a weak instability. A mode can be low because its atoms are heavy, so these shares needn't show which atom is held most loosely.", "At 600 K its phonons are strongly damped. Heat then also shifts their frequencies, which is left out, and can change the value by a third or more.", "A separate calculation of its harmonic spectrum, by frozen waves, found no imaginary mode at its own wavevectors."]}, "run_times": {"this_property": ["Drawing of randomly displaced supercells: 1 s on 4 vCPUs (Intel Xeon).", "r²SCAN+rVV10 single point, 94 runs: from 13 s (24 atoms, 24 k-points) to 65 s (40 atoms, 48 k-points) on 16 vCPUs (AMD EPYC), summing to 64 min.", "phono3py and FourPhonon, phonon Boltzmann transport with three-phonon scattering and randomly sampled four-phonon processes, after a fit of force constants to given forces (8 atoms, 1,445 three-phonon q-points): 3.4 min on 16 vCPUs (AMD EPYC).", "Together these used 18 vCPU-hours."]}}